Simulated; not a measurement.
{"formula": "Co5GaAl4", "space_group": "P4/mmm", "property": "altermagnetism and spin splitting", "method": {"name": "r²SCAN", "program": "dft", "known_error": "Its classing of a given order agreed with a second analysis for all 137 antiferromagnets in our tests, so it is as sure as the calculated order and structure."}, "notes": ["The remaining notes are on the crystal's structure and ground state.", "r²SCAN can give a metal moments that are too large, or that the real one lacks, and can choose the wrong order."], "caution": "The crystal's structure or ground state is in some doubt; see the notes after the results.", "values": {"is_altermagnet": false, "largest_spin_moment_within_a_sphere_μB": 0.69}, "structure": {"cell": {"a": 2.854, "c": 14.05}, "sites": [["Co", "1a", 0, 0, 0], ["Co", "2g", 0, 0, 0.1997], ["Co", "2g", 0, 0, 0.3998], ["Ga", "1d", 0.5, 0.5, 0.5], ["Al", "2h", 0.5, 0.5, 0.0998], ["Al", "2h", 0.5, 0.5, 0.299]], "relaxed_in": "r²SCAN", "starting_structure": "a calculated one from the Open Quantum Materials Database"}, "ground_state": {"method": "r²SCAN", "program": "dft", "energy_above_hull_meV_per_atom": 0, "magnetic_order": "antiferromagnetic"}, "notes_on_the_results": {"notes": ["In the calculated order, spins are opposed in all of the Co1–Co2 pairs at 2.81 Å and in all of the Co2–Co3 pairs at 2.81 Å. An element's sites are numbered as they come in the structure. The real crystal's pattern can be another.", "It isn't an altermagnet, since a translation takes one spin's atoms to the other's, which makes the two spins' bands the same at every k-point. None of the orders that were searched is one.", "The remaining notes are on the crystal's structure and ground state.", "In its magnetic order, a distortion strains the crystal by up to 1.5%, which is averaged out in the structure that is given."]}}